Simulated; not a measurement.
{"formula": "BaTiF6", "space_group": "R-3m", "property": "orbital make-up of the electronic states", "method": {"name": "r²SCAN, with Löwdin's projections of the states", "program": "our DFT code", "known_error": "In our tests on 61 crystals, our DFT code and VASP agreed within 0.05 eV on a centre and 1 point on a share nine times in ten, but another choice of orbitals often changes a share by 10 to 60% of itself, and typically moves a centre by 0.1 eV, or by 0.3 for an early metal's d and 0.7 for a metal's p."}, "notes": ["Our DFT code projects the states on free atoms' orbitals, made orthogonal by Löwdin's method, and our own script averages over energy, so counts and shares are approximate.", "A shell's centre is the mean energy of the middle 80% of its filled states, over all its element's atoms, and its marks are the means around their 10% and 90% points. Its count includes its share of the bonds, so a formally empty shell has one too.", "What a shell has below the lowest energy that is counted, as in the 2s bands of N, O and F, is left out, so its count can be short.", "Energies are from the valence-band top, and states are counted down to −12 eV, or −17 for Ba 5p. A shell may have gaps between its marks, so its centre is a mean and needn't be a level. Weight in a distant band can pull a mark far out, and the centre too.", "The shares of the highest filled and the lowest empty state are means over any states that are degenerate with them. Those within 0.3 eV can differ, since a flatter band nearby can outweigh that state.", "The rest of the states lies in shells that aren't named, such as most elements' outer s, or in no orbital, as between the atoms. Most metals' empty p shells aren't projected on, so their neighbours' counts and shares take in part of that weight.", "The empty d shell of Ba is projected on for the shares, and not for the counts.", "The d shell of Ba is wide enough to take in part of the neighbours' states, so its weight in the filled states can be too high.", "These states are calculated without spin–orbit coupling, which would split Ba 5p.", "The remaining notes are on the crystal's structure and ground state.", "The gap of a halide in r²SCAN is typically 25 to 35% too narrow, by our tests."], "structure": {"cell": {"a": 7.407, "c": 7.223}, "sites": [["Ba", "3a", 0, 0, 0], ["Ti", "3b", 0, 0, 0.5], ["F", "18h", 0.1163, 0.8837, 0.6562]], "relaxed_in": "r²SCAN", "starting_structure": "a calculated one from the Materials Project"}, "values": {"filled_shells": {"Ba 5p": {"electrons_per_atom": 6.0, "centre_eV": -8.45, "lower_mark_eV": -8.6, "upper_mark_eV": -7.4}, "Ti 3d": {"electrons_per_atom": 1.7, "centre_eV": -2.82, "lower_mark_eV": -3.3, "upper_mark_eV": -2.1}, "F 2p": {"electrons_per_atom": 5.6, "centre_eV": -1.63, "lower_mark_eV": -3.0, "upper_mark_eV": -0.5}}, "shares_within_0.3_eV_of_the_valence_band_top_percent": {"F 2p": 100}, "shares_within_0.3_eV_of_the_conduction_band_bottom_percent": {"Ti 3d": 82, "F 2p": 15, "Ba 5d": 1, "the rest": 2}, "shares_of_the_highest_filled_state_percent": {"F 2p": 100}, "shares_of_the_lowest_empty_state_percent": {"Ti 3d": 83, "F 2p": 11, "Ba 5d": 4, "the rest": 2}}, "ground_state": {"method": "r²SCAN", "program": "our DFT code", "energy_above_hull_meV_per_atom": 0, "magnetic_order": "none"}, "notes_on_the_results": {"notes": ["The highest energy at which Ba 5p holds most of the states is −8.30 eV, and the next band begins 4.80 eV above that."]}, "run_times": {"this_property": ["Our DFT code, r²SCAN single point with density of states, 2 runs (8 atoms, 6×6×6 k-mesh, 12×12×12 k-mesh for the density of states): 4 s each on 16 vCPUs (AMD EPYC).", "Of these, the runs added for the analysis of the shells used 64 vCPU-seconds.", "Of these, the runs added for the analysis of the band edges used 64 vCPU-seconds."]}}